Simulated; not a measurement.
{"formula": "Si", "space_group": "Fd-3m", "property": "the optical frequencies, with the atoms that move in each", "method": {"name": "lattice dynamics at Γ, starting from the crystal as relaxed in HSEsol", "program": "our DFT code", "run_in": "HSEsol", "as_run": ["Our DFT code calculated the vibrations at Γ by perturbation theory in HSEsol, for the relaxed crystal."], "in_general": "The harmonic frequencies at the zone centre of the primitive cell are calculated in the ground state's own method and magnetic order, for a metal or an insulator. They leave out the longitudinal shift, anharmonicity and the rest of the zone, so they can't show that a crystal is stable. Against 15 or more crystals' measurements, r²SCAN's and HSE06's highest frequency was typically 2 or 3% off, more if soft. Our DFT code gives the force constants, or VASP the forces on displaced atoms, from which our own scripts take them. The scripts impose the crystal's symmetry and the acoustic sum rule, and find the modes."}, "notes": ["Our DFT code calculated the vibrations at Γ by perturbation theory in HSEsol, for the relaxed crystal."], "structure": {"origin_choice": 2, "cell": {"a": 5.418}, "sites": [["Si", "8a", 0.125, 0.125, 0.125]], "relaxed_in": "HSEsol", "starting_structure": "a measured one from the Crystallography Open Database"}, "values": {"lowest_optical_vibration_at_Γ_in_cm⁻¹": 532, "highest_vibration_at_Γ_without_the_longitudinal_shift_in_cm⁻¹": 532}, "notes_on_the_results": {"notes": ["Optical vibrations at Γ in cm⁻¹: 532 (×3).", "The root mean square of all the frequencies at Γ, with the three acoustic ones as zero, is 376 cm⁻¹."]}, "run_times": {"this_calculation": ["Our DFT code, HSEsol DFPT Γ-point phonons with their ground state (2 atoms, 7×7×7 k-mesh): 17 s on 16 vCPUs (Intel Xeon)."]}}